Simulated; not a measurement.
{"formula": "Cu9Se8", "space_group": "P1", "property": "Bader charges", "method": {"name": "r²SCAN, with Bader's analysis of the density", "program": "our DFT code", "known_error": "In our tests on over 100 crystals, our DFT code's and VASP's mean charges of an element differed by 0.01 e in the median, and by about 0.3 e at most, in perchlorates, where our DFT code's match a calculation with all the electrons."}, "notes": ["Sites are numbered by element in the order of the structure's list, and are given only where an element's atoms differ by 0.05 e or more.", "A Bader charge is not an oxidation state: in a salt it's usually smaller, and in an alloy it also counts how the atoms share the space.", "Our own script averages the atoms' charges, and gives any maximum of the density on a bond between two like atoms of a non-metal or metalloid to those atoms.", "Electrons between the atoms, as in an electride, count as an atom's unless the density has a maximum there."], "structure": {"cell": {"a": 3.874, "b": 3.884, "c": 25.622, "alpha": 85.76, "beta": 85.59, "gamma": 59.78}, "sites": [["Cu", "1a", 0, 0, 0], ["Cu", "1a", -0.0638, 0.9359, 0.2009], ["Cu", "1a", 0.1228, 0.1229, 0.6358], ["Cu", "1a", 0.2443, 0.2486, 0.265], ["Cu", "1a", 0.3121, 0.3093, 0.0754], ["Cu", "1a", 0.3742, 0.3731, 0.8799], ["Cu", "1a", 0.4964, 0.4988, 0.5135], ["Cu", "1a", 0.7484, 0.7478, 0.7576], ["Cu", "1a", 0.8695, 0.8734, 0.3921], ["Se", "1a", 0.0327, 0.0304, 0.9089], ["Se", "1a", 0.1546, 0.1558, 0.5434], ["Se", "1a", 0.2793, 0.2797, 0.168], ["Se", "1a", 0.4066, 0.405, 0.7871], ["Se", "1a", 0.5279, 0.5309, 0.4208], ["Se", "1a", 0.6558, 0.6542, 0.0389], ["Se", "1a", 0.7811, 0.78, 0.6652], ["Se", "1a", 0.9013, 0.9048, 0.298]], "relaxed_in": "r²SCAN", "starting_structure": "a calculated one from the Materials Project"}, "values": {"mean_charges_e": {"Cu": 0.48, "Se": -0.54}, "charges_of_unlike_sites_e": {"Se1": -0.52, "Se2": -0.5, "Se3": -0.58, "Se4": -0.5, "Se5": -0.51, "Se6": -0.68, "Se7": -0.49, "Se8": -0.56}, "mean_basin_volumes_Å3": {"Cu": 14.0, "Se": 25.8}}, "ground_state": {"method": "r²SCAN", "program": "our DFT code", "energy_above_hull_meV_per_atom": 20, "magnetic_order": "none"}, "notes_on_the_results": {"notes": ["The remaining notes are on the crystal's structure and ground state.", "The crystal's structure is within 0.1 Å of space group R3m."]}, "run_times": {"this_property": ["Our DFT code, r²SCAN single point with Bader charges (17 atoms, 286 k-points): 4.1 min on 16 vCPUs (Intel Xeon)."]}}